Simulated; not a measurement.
{"series": "Ions by the loss of H from GeH2(OMe)ₙ, in the gas", "what_changes": "the number of OMe ligands, n", "about": "These values are gathered from the members' own records, and the series may have further members that aren't given here. A pair of members is compared in the methods that have both. The methods disagree on it if two put it in opposite orders, each by more than any stated margin, and it's otherwise too close to tell if one is within that margin. Signs are counted likewise. A percentage is null where the mean size is within the margin. Agreement between methods doesn't show that they're right.", "quantities": [{"quantity": "the threshold at 0 K of dissociative attachment, with the electron on what is lost, in eV", "methods_and_checks": ["A threshold is the least energy that an electron has to bring for the parts at rest, with no barrier or resonance calculated, and a negative one means that the step gives out energy. Single points in PySCF, in a triple-zeta basis with diffuse functions (quadruple zeta for CCSD(T)), on ωB97X-D3(BJ) structures, with a shared spin–orbit shift and, unless the value is vertical, zero-point energy. A member may never have been made. Each ion has the lowest form that any start reached. Other isomers weren't searched for, and may lie lower. Thresholds of attachment aren't checked against measurements."], "members": [{"member": "e⁻ + GeH2 → GeH + H⁻", "ωB97M-V": 2.14, "PBE0-D3(BJ)": 2.23, "r²SCAN-D4": 2.17, "B2GP-PLYP-D3(BJ)": 2.33, "CCSD(T)": 2.2}, {"member": "e⁻ + GeH2(OMe) → GeH(OMe) + H⁻", "ωB97M-V": 0.93, "PBE0-D3(BJ)": 1.19, "r²SCAN-D4": 1.21, "B2GP-PLYP-D3(BJ)": 1.2, "CCSD(T)": 1.03}, {"member": "e⁻ + GeH2(OMe)2 → GeH(OMe)2 + H⁻", "ωB97M-V": 2.71, "PBE0-D3(BJ)": 2.77, "r²SCAN-D4": 2.66, "B2GP-PLYP-D3(BJ)": 2.94, "CCSD(T)": 2.87}], "agreement": {"margin": 0.05, "all methods": {"on_each_member's_sign": {"agree": 3, "disagree": 0}, "on_each_pair's_order": {"agree": 3, "disagree": 0}}, "PBE0-D3(BJ) against ωB97M-V": {"on_each_member's_sign": {"agree": 3, "disagree": 0}, "on_each_pair's_order": {"agree": 3, "disagree": 0}, "mean_difference": 0.137, "mean_absolute_difference_as_percent_of_the_mean_size": 7.1, "mean_absolute_difference_in_changes_between_members_as_percent_of_their_mean_size": 11.2}, "r²SCAN-D4 against ωB97M-V": {"on_each_member's_sign": {"agree": 3, "disagree": 0}, "on_each_pair's_order": {"agree": 3, "disagree": 0}, "mean_difference": 0.0867, "mean_absolute_difference_as_percent_of_the_mean_size": 6.2, "mean_absolute_difference_in_changes_between_members_as_percent_of_their_mean_size": 18.5}, "B2GP-PLYP-D3(BJ) against ωB97M-V": {"on_each_member's_sign": {"agree": 3, "disagree": 0}, "on_each_pair's_order": {"agree": 3, "disagree": 0}, "mean_difference": 0.23, "mean_absolute_difference_as_percent_of_the_mean_size": 11.9, "mean_absolute_difference_in_changes_between_members_as_percent_of_their_mean_size": 4.5}, "CCSD(T) against ωB97M-V": {"on_each_member's_sign": {"agree": 3, "disagree": 0}, "on_each_pair's_order": {"agree": 3, "disagree": 0}, "mean_difference": 0.107, "mean_absolute_difference_as_percent_of_the_mean_size": 5.5, "mean_absolute_difference_in_changes_between_members_as_percent_of_their_mean_size": 5.6}}}, {"quantity": "the threshold at 0 K of dissociative ionisation, in eV", "methods_and_checks": ["A threshold is the least energy that an electron has to bring for the parts at rest, with no barrier or resonance calculated, and a negative one means that the step gives out energy. Single points in PySCF, in a triple-zeta basis with diffuse functions (quadruple zeta for CCSD(T)), on ωB97X-D3(BJ) structures, with a shared spin–orbit shift and, unless the value is vertical, zero-point energy. A member may never have been made. Each ion has the lowest form that any start reached. Other isomers weren't searched for, and may lie lower. The check that follows covers only the members that are marked as within it. On 16 measured thresholds of dissociative ionisation (of halomethanes, three hydrides and three carbonyls), ωB97M-V is off by a mean of 0.25 eV (2.1%), which passes the limit of 3% that was set beforehand, as do its trends."], "members": [{"member": "e⁻ + GeH2 → GeH⁺ + H + 2 e⁻", "ωB97M-V": 10.58, "PBE0-D3(BJ)": 10.65, "r²SCAN-D4": 10.84, "B2GP-PLYP-D3(BJ)": 10.57, "CCSD(T)": 10.69}, {"member": "e⁻ + GeH2(OMe) → GeH(OMe)⁺ + H + 2 e⁻", "ωB97M-V": 10.47, "PBE0-D3(BJ)": 10.44, "r²SCAN-D4": 10.49, "B2GP-PLYP-D3(BJ)": 10.39, "CCSD(T)": 10.57}, {"member": "e⁻ + GeH2(OMe)2 → GeH(OMe)2⁺ + H + 2 e⁻", "ωB97M-V": 10.51, "PBE0-D3(BJ)": 10.44, "r²SCAN-D4": 10.47, "B2GP-PLYP-D3(BJ)": 10.39, "CCSD(T)": 10.55}], "agreement": {"margin": 0.05, "all methods": {"on_each_member's_sign": {"agree": 3, "disagree": 0}, "on_each_pair's_order": {"agree": 2, "disagree": 0, "too_close_to_tell": 1}}, "PBE0-D3(BJ) against ωB97M-V": {"on_each_member's_sign": {"agree": 3, "disagree": 0}, "on_each_pair's_order": {"agree": 2, "disagree": 0, "too_close_to_tell": 1}, "mean_difference": -0.01, "mean_absolute_difference_as_percent_of_the_mean_size": 0.5, "mean_absolute_difference_in_changes_between_members_as_percent_of_their_mean_size": 127.3}, "r²SCAN-D4 against ωB97M-V": {"on_each_member's_sign": {"agree": 3, "disagree": 0}, "on_each_pair's_order": {"agree": 2, "disagree": 0, "too_close_to_tell": 1}, "mean_difference": 0.08, "mean_absolute_difference_as_percent_of_the_mean_size": 1.0, "mean_absolute_difference_in_changes_between_members_as_percent_of_their_mean_size": 272.7}, "B2GP-PLYP-D3(BJ) against ωB97M-V": {"on_each_member's_sign": {"agree": 3, "disagree": 0}, "on_each_pair's_order": {"agree": 2, "disagree": 0, "too_close_to_tell": 1}, "mean_difference": -0.07, "mean_absolute_difference_as_percent_of_the_mean_size": 0.7, "mean_absolute_difference_in_changes_between_members_as_percent_of_their_mean_size": 100.0}, "CCSD(T) against ωB97M-V": {"on_each_member's_sign": {"agree": 3, "disagree": 0}, "on_each_pair's_order": {"agree": 2, "disagree": 0, "too_close_to_tell": 1}, "mean_difference": 0.0833, "mean_absolute_difference_as_percent_of_the_mean_size": 0.8, "mean_absolute_difference_in_changes_between_members_as_percent_of_their_mean_size": 63.6}}}, {"quantity": "the threshold at 0 K of dissociative attachment, with the electron on what remains, in eV", "methods_and_checks": ["A threshold is the least energy that an electron has to bring for the parts at rest, with no barrier or resonance calculated, and a negative one means that the step gives out energy. Single points in PySCF, in a triple-zeta basis with diffuse functions (quadruple zeta for CCSD(T)), on ωB97X-D3(BJ) structures, with a shared spin–orbit shift and, unless the value is vertical, zero-point energy. A member may never have been made. Each ion has the lowest form that any start reached. Other isomers weren't searched for, and may lie lower. Thresholds of attachment aren't checked against measurements."], "members": [{"member": "e⁻ + GeH2 → GeH⁻ + H", "ωB97M-V": 1.84, "PBE0-D3(BJ)": 1.59, "r²SCAN-D4": 1.5, "B2GP-PLYP-D3(BJ)": 1.76, "CCSD(T)": 1.77}, {"member": "e⁻ + GeH2(OMe) → GeH(OMe)⁻ + H", "ωB97M-V": 1.12, "PBE0-D3(BJ)": 1.08, "r²SCAN-D4": 1.12, "B2GP-PLYP-D3(BJ)": 1.15, "CCSD(T)": 1.15}, {"member": "e⁻ + GeH2(OMe)2 → GeH(OMe)2⁻ + H", "ωB97M-V": 1.32, "PBE0-D3(BJ)": 1.33, "r²SCAN-D4": 1.34, "B2GP-PLYP-D3(BJ)": 1.41, "CCSD(T)": 1.45}], "agreement": {"margin": 0.05, "all methods": {"on_each_member's_sign": {"agree": 3, "disagree": 0}, "on_each_pair's_order": {"agree": 3, "disagree": 0}}, "PBE0-D3(BJ) against ωB97M-V": {"on_each_member's_sign": {"agree": 3, "disagree": 0}, "on_each_pair's_order": {"agree": 3, "disagree": 0}, "mean_difference": -0.0933, "mean_absolute_difference_as_percent_of_the_mean_size": 7.0, "mean_absolute_difference_in_changes_between_members_as_percent_of_their_mean_size": 36.1}, "r²SCAN-D4 against ωB97M-V": {"on_each_member's_sign": {"agree": 3, "disagree": 0}, "on_each_pair's_order": {"agree": 3, "disagree": 0}, "mean_difference": -0.107, "mean_absolute_difference_as_percent_of_the_mean_size": 8.4, "mean_absolute_difference_in_changes_between_members_as_percent_of_their_mean_size": 50.0}, "B2GP-PLYP-D3(BJ) against ωB97M-V": {"on_each_member's_sign": {"agree": 3, "disagree": 0}, "on_each_pair's_order": {"agree": 3, "disagree": 0}, "mean_difference": 0.0133, "mean_absolute_difference_as_percent_of_the_mean_size": 4.7, "mean_absolute_difference_in_changes_between_members_as_percent_of_their_mean_size": 23.6}, "CCSD(T) against ωB97M-V": {"on_each_member's_sign": {"agree": 3, "disagree": 0}, "on_each_pair's_order": {"agree": 3, "disagree": 0}, "mean_difference": 0.03, "mean_absolute_difference_as_percent_of_the_mean_size": 5.4, "mean_absolute_difference_in_changes_between_members_as_percent_of_their_mean_size": 27.8}}}]}